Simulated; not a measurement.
{"formula": "RaCe2Mn2O7", "space_group": "I4/mmm", "property": "optical response and colour of a metal", "method": {"name": "r²SCAN+U (U = 1 eV on Ce and 1.7 eV on Mn)", "program": "dft", "known_error": "In our tests on 21 metals, its reflectance near 633 nm missed the measured one by 4 percentage points in the median, but by 19 to 28 in copper, TiN and AuAl₂, and in an earlier test by 38 in VN."}, "notes": ["The spectrum is that of independent particles, without local fields or spin–orbit coupling. The free electrons' damping isn't calculated, but taken as 0.1 eV. The transitions between bands are smeared by 0.1 eV, and their lifetimes, which would smooth peaks and dips, are left out.", "A reflectance is a flat surface's at normal incidence, and the colour is that of its mirror reflection in daylight. They and ε are means over polarisations. The film is free-standing and has that mean ε, and the sunlight is AM1.5G. The sphere is far smaller than the wavelength, and a value for a range is a mean over photon energy. The dip is the lowest clear local minimum from 390 to 750 nm, and its place is only rough.", "The lowest plasmon is taken as the first energy at which ε₁ rises through zero with an ε₂ under 2, or under 5 if that zero is sharp. The strongest peak of energy loss can lie far higher.", "The remaining notes are on the crystal's structure and ground state.", "Nearly all the compounds of Ra from which the hull is built are copies of like elements' compounds, so a missing competing phase is likelier than usual.", "r²SCAN+U can choose the wrong magnetic order, or give one to a crystal that really has none."], "caution": "The crystal's structure or ground state is in some doubt; see the notes after the results.", "structure": {"cell": {"a": 3.971, "c": 20.673}, "sites": [["Ra", "2a", 0, 0, 0], ["Ce", "4e", 0, 0, 0.1826], ["Mn", "4e", 0, 0, 0.3993], ["O", "2b", 0, 0, 0.5], ["O", "4e", 0, 0, 0.291], ["O", "8g", 0, 0.5, 0.1106]], "relaxed_in": "r²SCAN+U (U = 1 eV on Ce and 1.7 eV on Mn)", "starting_structure": "a guess, made by putting other elements into another crystal's structure, with its cell estimated from like compounds, by learned potentials and a fit to DFT's volumes"}, "values": {"unscreened_plasma_energy_of_free_electrons_eV": 1.56, "least_unscreened_plasma_energy_over_polarisations_eV": 0.6, "polarisation_of_plasmon_and_onset": "across c", "lowest_plasmon_eV": 1.3, "interband_onset_eV": null, "width_of_clear_window_above_plasmon_eV": 0.0, "reflectance_percent": {"450 nm": 10, "550 nm": 9, "633 nm": 11, "650 nm": 14}, "permittivity_at_633_nm": {"ε1": 1.7, "ε2": 2.0}, "dip_in_reflectance": {"wavelength_nm": 600, "reflectance_percent": 8}, "interband_ε2": {"0.5 eV": 15, "0.75 eV": 4.0, "1 eV": 3.1, "1.25 eV": 4.9, "1.5 eV": 2.6, "2 eV": 1.7, "3 eV": 0.95, "5 eV": 3.0}, "colour_CIELAB": {"L*": 36, "a*": 3, "b*": -3, "C*": 4}, "sunlight_absorbed_by_an_opaque_piece_percent": 77, "daylight_through_a_10_nm_film_percent": 85, "width_of_hyperbolic_range_eV": 0.0, "absorption_of_a_small_sphere_in_water_um2_per_um3": {"400 to 700 nm": 8.1, "700 to 1350 nm": 16}, "mean_interband_ε2_from_800_to_2500_nm": 4.6}, "ground_state": {"method": "r²SCAN+U", "program": "dft", "energy_above_hull_meV_per_atom": 67, "magnetic_order": "ferromagnetic", "kind_of_order_is_decided_in_this_method": false}, "notes_on_the_results": {"notes": ["The free electrons' plasma energy is 1.56 eV (1.9 across c and 0.6 along c). The plasmon is given for light polarised across c, where the crystal conducts best. With the transitions between bands, the lowest plasmon lies at 1.30 eV, where that polarisation's ε₁ rises through zero and ε₂, with the free electrons' part, is 2.0. By axis, the lowest plasmons are: 1.30 eV across c and 1.60 eV (a zero at 0.71 eV is too damped) along c.", "Up to 8 eV, the mean ε₂ of the transitions between bands has a local peak of 6.5 at 1.3 eV. For light polarised across c, the ε₂ of the transitions between bands is already over 1 at 0.3 eV, the lowest energy that is looked at, so no onset is given. But it falls under 1 higher up. Counting only energies below 5 eV, it stays there longest from 2.07 eV, and that stretch ends at 4.04 eV. It is over 1 at the plasmon, so no clear window, in which it would stay under 1, opens there.", "At 633 nm, depending on the polarisation, it reflects 11% across c and 13% along c, a contrast of 3 points by the unrounded values.", "Between 0.5 and 5 eV, a small sphere of it in water absorbs with its most prominent peak at 1.53 eV, where its cross-section for each volume is 23 μm² per μm³ and ε is −2.4 + 3.0i for the polarisation that absorbs most. The sphere's plasmon needs ε₁ near −3.5 and a small ε₂.", "From 0.72 eV to 1.30 eV, ε₁ is negative for one polarisation and positive for another, and that is the widest of several such stretches. But to count as hyperbolic it has to be larger in size than ε₂ in both, and no such range is 0.05 eV wide. Within that stretch it comes nearest at 0.92 eV, where ε is −3.7 + 4.1i across c and 3.4 + 3.5i along c.", "These are the figures of the magnetic order that is given, and can change much with that order. The plasma energy and colour can be far off if the moments are false. Correlation, which makes the electrons of a narrow f band heavier, is left out, so the real plasma energies are probably lower. Its magnetic order, with its orbitals, has less symmetry than the structure, and so adds to any difference between polarisations. Domains, or warmth, would average that part out. r²SCAN+U misplaces the f levels of Ce, so the transitions from or to them are unreliable.", "The remaining notes are on the crystal's structure and ground state.", "The search of magnetic orders also led to another form, with space group C2 and 13.90 Å³ per atom, which is 15 meV per atom lower, and which the energy above the hull doesn't count.", "An order of the f orbitals shifts atoms by up to 0.07 Å, which is averaged out in the structure that is given.", "The crystal comes out as a metal with its U, which suits insulators: a U favours moments, and an order of charges or orbitals that would open a gap can be missed."]}, "run_times": {"this_property": ["r²SCAN+U single point with independent-particle optics (12 atoms, 540 k-points, 91 empty bands, k·p interpolation between the k-points, spin-polarised): 1.8 h on 16 vCPUs (Intel Xeon)."]}}